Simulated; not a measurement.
{"formula": "Mg3Ga12Sn", "space_group": "P4/mmm", "property": "orbital make-up of the electronic states", "method": {"name": "r²SCAN, with Löwdin's projections of the states", "program": "our DFT code", "known_error": "In our tests on 61 crystals, our DFT code and VASP agreed within 0.05 eV on a centre and 1 point on a share nine times in ten, but another choice of orbitals often changes a share by 10 to 60% of itself, and typically moves a centre by 0.1 eV, or by 0.3 for an early metal's d and 0.7 for a metal's p."}, "notes": ["Our DFT code projects the states on free atoms' orbitals, made orthogonal by Löwdin's method, and our own script averages over energy, so counts and shares are approximate.", "A shell's centre is the mean energy of the middle 80% of its filled states, over all its element's atoms, and its marks are the means around their 10% and 90% points. Its count includes its share of the bonds, so a formally empty shell has one too.", "Energies are from the Fermi level, and states are counted down to −17 eV. A shell may have gaps between its marks, so its centre is a mean and needn't be a level. Weight in a distant band can pull a mark far out, and the centre too.", "Densities of states are of both spins, and are converged to about 5%, except beside narrow peaks and in dips. Those at the Fermi level are averaged over about 0.1 eV, so beside a steep edge they take in its tail.", "The rest of the states lies in shells that aren't named, such as most elements' outer s, or in no orbital, as between the atoms. Most metals' empty p shells aren't projected on, so their neighbours' counts and shares take in part of that weight.", "These states are calculated without spin–orbit coupling, which would split Sn 5p.", "The remaining notes are on the crystal's structure and ground state.", "r²SCAN puts grey tin, the reference for Sn, about 0.1 eV per atom too far below white tin, the metal (against the real difference in Mehl et al., arXiv:2010.07168). So a metal's formation energy can be about 0.1 eV too high for each Sn atom, as our fit to measured intermetallics also finds, with a wide scatter. That changes its energy above the hull only where elemental Sn is a competing phase."], "structure": {"cell": {"a": 4.09, "c": 17.73}, "sites": [["Mg", "1a", 0, 0, 0], ["Mg", "2g", 0, 0, 0.2386], ["Ga", "1c", 0.5, 0.5, 0], ["Ga", "1d", 0.5, 0.5, 0.5], ["Ga", "2h", 0.5, 0.5, 0.2361], ["Ga", "4i", 0, 0.5, 0.1188], ["Ga", "4i", 0, 0.5, 0.3599], ["Sn", "1b", 0, 0, 0.5]], "relaxed_in": "r²SCAN", "starting_structure": "a calculated one from the Alexandria database"}, "values": {"filled_shells": {"Ga 4s": {"electrons_per_atom": 1.3, "centre_eV": -5.53, "lower_mark_eV": -9.8, "upper_mark_eV": -1.2}, "Ga 4p": {"electrons_per_atom": 2.1, "centre_eV": -3.97, "lower_mark_eV": -8.8, "upper_mark_eV": -0.7}, "Sn 5s": {"electrons_per_atom": 1.5, "centre_eV": -6.49, "lower_mark_eV": -10.5, "upper_mark_eV": -1.6}, "Sn 5p": {"electrons_per_atom": 2.2, "centre_eV": -3.89, "lower_mark_eV": -8.6, "upper_mark_eV": -0.7}}, "states_at_the_fermi_level_per_eV_per_atom": 0.35, "mean_states_per_eV_per_atom_in_ranges_from_the_fermi_level": {"−1.5 to 0 eV": 0.35, "−0.3 to 0 eV": 0.34, "0 to 0.3 eV": 0.35, "0 to 1.5 eV": 0.38}, "shares_at_the_fermi_level_percent": {"Ga 4p": 61, "Ga 4s": 24, "Sn 5p": 6, "Sn 5s": 1, "the rest": 8}, "states_at_the_fermi_level_per_eV_per_atom_of_its_element": {"Ga 4s": 0.11, "Ga 4p": 0.28, "Sn 5s": 0.083, "Sn 5p": 0.34}}, "ground_state": {"method": "r²SCAN", "program": "our DFT code", "energy_above_hull_meV_per_atom": 116, "magnetic_order": "none"}, "notes_on_the_results": {"notes": ["Within 1.5 eV of the Fermi level the density of states, per eV and atom and averaged over about 0.1 eV, is highest (0.41) at +0.65 eV. Within 1.5 eV of the Fermi level it is lowest (0.34) at −0.10 eV."]}, "run_times": {"this_property": ["Our DFT code, r²SCAN single point with density of states (16 atoms, 243 k-points, 1,024-point k-mesh for the density of states): 29 s on 16 vCPUs (AMD EPYC)."]}}